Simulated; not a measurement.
{"formula": "SrB6", "space_group": "Pm-3m", "property": "relaxed structure and ground state", "method": {"name": "LAK", "program": "VASP 6.6.1", "in_general": "The crystal is relaxed with density functional theory in VASP, a plane-wave PAW code, using LAK, a meta-GGA functional, with spin. DFT starts from a learned potential's guess (PET-MAD or PET-OMat) where that lies near the starting structure, and from the starting structure too where the guess goes far. A few collinear magnetic orders are tried wherever a moment survives, and the relaxation keeps the starting symmetry unless such an order lowers it. All this is at 0 K, for perfectly ordered crystals, without zero-point energy, spin–orbit coupling, a Hubbard U or long-range dispersion forces. VASP gives the energies, forces and stresses, and our own optimiser moves the atoms and the cell, with the stress corrected for the finite cutoff."}, "values": {"volume_Å3_per_atom": 10.62, "density_g_per_cm3": 3.41, "formation_energy_eV_per_atom": -0.515, "band_gap_eV": 0.28, "least_direct_gap_eV": 0.28, "magnetic_order": "none"}, "structure": {"cell": {"a": 4.205}, "sites": [["Sr", "1a", 0, 0, 0], ["B", "6f", 0.2038, 0.5, 0.5]], "relaxed_in": "LAK", "starting_structure": "a measured one from the Crystallography Open Database", "before_relaxation": {"space_group": "Pm-3m", "cell": {"a": 4.19}, "sites": [["Sr", "1a", 0, 0, 0], ["B", "6f", 0.207, 0.5, 0.5]]}}, "measured": ["Measured at an unlisted temperature: a = 4.190 Å (Wyckoff, The Structure of Crystals, supplement to the second edition, 1935; COD 5910016). Cells that old were often given in kX units, and so may be 0.2% too short. The relaxed volume is 1.1% larger. In the measured cell, the relaxed fractional coordinates put every atom within 0.02 Å of its measured place."], "notes_on_the_results": {"notes": ["Relaxed SrB₆: space group Pm-3m, 7 atoms in the primitive cell, 10.62 Å³ per atom, 3.41 g/cm³", "Neighbours: Sr has 24 B at 3.09 Å. B has 5 B (1 at 1.71 and 4 at 1.76 Å) and 4 Sr at 3.09 Å.", "Formation energy: −0.515 eV per atom, from fcc Sr (space group Fm-3m) and α-rhombohedral B (space group R-3m).", "Magnetism: no moments survive from a start with parallel spins.", "Band gap (LAK): 0.28 eV, direct, at X."]}, "run_times": {"this_calculation": ["The learned potential PET-MAD, first guess at the structure, which DFT may not use (7 atoms): 11 s on 4 vCPUs (Intel Xeon).", "VASP, LAK single point, 2 runs (7 atoms): 25 s (54 k-points, spin-polarised, light settings) and 34 s (256 k-points) on 4 vCPUs (AMD EPYC).", "The learned potential PET-OMat, finite-difference Hessian to precondition DFT's relaxation (7 atoms): 10 s on 4 vCPUs (AMD EPYC).", "VASP, LAK relaxation (7 atoms, 128 k-points, 3 steps): 58 s on 4 vCPUs (AMD EPYC).", "VASP, LAK single point with band energies (7 atoms, 256 k-points, bands at 95 k-points): 1.9 min on 4 vCPUs (AMD EPYC).", "Together these used 17 vCPU-minutes."]}}